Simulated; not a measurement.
{"formula": "V2Al", "space_group": "I4/mmm", "property": "magnetic ground state among collinear orders", "method": {"name": "r²SCAN", "program": "dft", "known_error": "On metals of V to Ni other than oxides and halides in our tests, it told rightly whether a magnet has a net moment or is an antiferromagnet in 82 of 96, made strong magnets' net moments 14% too large on average, and gave moments to 13 of 22 that have no magnetic order. Its competing phases and elements may have used any of our builds. Put on one zero, their energies agreed within 0.13 meV per atom in nine of ten, but about one magnetic run in fifty ended in another state."}, "notes": ["The moments are spins alone, and a site's is that within a sphere whose radius is about 0.4 of its atom's shortest bond.", "Plain r²SCAN's moments in the antiferromagnetic metals that we tested were about right where the measured ones are large, but 1 to 2 μB too high where those are about 2 μB or less. Plain r²SCAN also gives moments, small or large, to many metals that have no magnetic order."], "caution": "Some of these results are doubtful; see the notes after them.", "values": {"magnetic_order": "antiferromagnetic", "kind_of_order_is_decided_in_this_method": false, "net_moment_μB_per_formula_unit": 0.0, "site_moments_μB": {"V": [0.68, -0.68]}, "list_of_orders": [{"order": "the ground state's order (spins opposed in all of the V–V pairs at 2.49 Å)", "energy_meV_per_magnetic_atom": -1.8}, {"order": "no moments", "energy_meV_per_magnetic_atom": 0}]}, "structure": {"cell": {"a": 3.121, "c": 8.696}, "sites": [["V", "4e", 0, 0, 0.3182], ["Al", "2a", 0, 0, 0]], "relaxed_in": "r²SCAN", "starting_structure": "a calculated one from the Open Quantum Materials Database"}, "ground_state": {"method": "r²SCAN", "program": "dft", "energy_above_hull_meV_per_atom": 76}, "notes_on_the_results": {"notes": ["By their coarse meshes of k-points, the list's energies can be several meV off.", "The magnetic order is undecided, since the lowest states are too close to rank with confidence. The values are for one of them. Spins are opposed in all of the V–V pairs at 2.51 Å and in none at 3.12 Å. The spins form alternating (001) layers, 1.2 to 3.2 Å apart. DFT often gives a metal weak moments that the real one lacks, so this one's may not be real.", "This is the lowest state found from ten collinear starts. The list's distances and energies, per V, are from rougher runs with fewer k-points, on the structure relaxed from parallel spins. With the two compared states relaxed and with the full k-points, this state lies 2.4 meV per V below the state without moments."]}}